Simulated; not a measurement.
{"formula": "C26H32Cl2MnN4O2", "space_group": "P-1", "property": "electric field gradients and quadrupole couplings", "method": {"name": "r²SCAN+rVV10", "program": "dft", "known_error": "In our tests on 74 crystals, none a known magnet or with a U, 83 quadrupole couplings lay typically 10% from the measured ones, but small ones can be far off, and in four salts with nearly degenerate d orbitals Fe's Mössbauer splittings were mostly 1.6 to 3 times too large."}, "notes": ["The gradients are for atoms at rest. Vzz is the tensor's principal value of largest size. A coupling is the size of eQVzz/h, for the isotope's tabulated quadrupole moment Q (Stone, IAEA, INDC(NDS)-0833, 2021). A site's number counts its element's sites in the structure's order.", "The gradients are those of the magnetic state, whose order, uneven filling of the orbitals or slight distortion can give a site a gradient or an asymmetry that the structure's symmetry forbids. Where it makes a site's atoms differ, the largest is given. An NQR line leaves out the hyperfine field of that order, which would split it.", "Our tests had no ²H, and no ¹⁴N in a molecule. Where water or a CH₃, NH₃ or NH₄ group turns, a measured coupling is an average, and can be far smaller.", "The remaining notes are on the crystal's structure and ground state.", "Without a U, the gap in r²SCAN+rVV10 of a compound with moments on an open d shell can be several times too narrow.", "r²SCAN+rVV10 can choose the wrong magnetic order, or give one to a crystal that really has none."], "caution": "Some of these results are doubtful; see the notes after them.", "structure": {"cell": {"a": 5.495, "b": 9.369, "c": 12.37, "alpha": 105.2, "beta": 91.65, "gamma": 100.6}, "sites": [["N", "2i", 0.1463, 0.7885, 0.0037], ["N", "2i", 0.1829, 0.281, 0.3163], ["H", "2i", -0.0007, 0.2367, 0.3143], ["H", "2i", 0.0422, 0.1041, 0.4495], ["H", "2i", 0.0943, 0.783, 0.081], ["H", "2i", 0.0666, 0.8346, 0.3464], ["H", "2i", 0.0945, 0.6083, 0.46], ["H", "2i", 0.2071, 0.3885, 0.31], ["H", "2i", 0.2334, 0.3969, 0.7042], ["H", "2i", 0.268, 0.1764, 0.1922], ["H", "2i", 0.3355, 0.8148, 0.009], ["H", "2i", 0.304, 0.3799, 0.0118], ["H", "2i", 0.3046, 0.0742, 0.6063], ["H", "2i", 0.3387, 0.8591, 0.2761], ["H", "2i", 0.3905, 0.6469, 0.84], ["H", "2i", 0.3522, 0.5794, 0.6161], ["H", "2i", 0.447, 0.068, 0.1354], ["H", "2i", 0.4631, 0.628, 0.1496], ["Mn", "1a", 0, 0, 0], ["C", "2i", 0.0536, 0.6487, 0.9225], ["C", "2i", 0.1131, 0.4471, 0.765], ["C", "2i", 0.1266, 0.6326, 0.233], ["C", "2i", 0.2024, 0.5871, 0.841], ["C", "2i", 0.1881, 0.4284, 0.0754], ["C", "2i", 0.2326, 0.1658, 0.469], ["C", "2i", 0.2241, 0.7831, 0.3167], ["C", "2i", 0.2762, 0.5671, 0.1525], ["C", "2i", 0.2839, 0.6723, 0.4794], ["C", "2i", 0.327, 0.2647, 0.4066], ["C", "2i", 0.3792, 0.1498, 0.5569], ["C", "2i", 0.3783, 0.7687, 0.4149], ["C", "2i", 0.4276, 0.6561, 0.5678], ["O", "2i", 0.3161, 0.1192, 0.1182], ["Cl", "2i", 0.2588, 0.0409, 0.8401]], "relaxed_in": "r²SCAN+rVV10", "starting_structure": "a measured one from the Crystallography Open Database"}, "values": {"sites": {"N1": {"Vzz_1e21_V_per_m2": -7.2, "asymmetry": 0.29, "isotope": "14N", "quadrupole_coupling_size_MHz": 3.56, "highest_NQR_line_MHz": 2.93}, "N2": {"Vzz_1e21_V_per_m2": -8.27, "asymmetry": 0.23, "isotope": "14N", "quadrupole_coupling_size_MHz": 4.09, "highest_NQR_line_MHz": 3.3}, "H1": {"Vzz_1e21_V_per_m2": 3.55, "asymmetry": 0.15, "isotope": "2H", "quadrupole_coupling_size_MHz": 0.245, "highest_NQR_line_MHz": 0.193}, "H2": {"Vzz_1e21_V_per_m2": 2.88, "asymmetry": 0.09, "isotope": "2H", "quadrupole_coupling_size_MHz": 0.199, "highest_NQR_line_MHz": 0.154}, "H3": {"Vzz_1e21_V_per_m2": 3.47, "asymmetry": 0.13, "isotope": "2H", "quadrupole_coupling_size_MHz": 0.24, "highest_NQR_line_MHz": 0.188}, "H4": {"Vzz_1e21_V_per_m2": 2.75, "asymmetry": 0.03, "isotope": "2H", "quadrupole_coupling_size_MHz": 0.19, "highest_NQR_line_MHz": 0.144}, "H5": {"Vzz_1e21_V_per_m2": 2.86, "asymmetry": 0.07, "isotope": "2H", "quadrupole_coupling_size_MHz": 0.198, "highest_NQR_line_MHz": 0.152}, "H6": {"Vzz_1e21_V_per_m2": 3.57, "asymmetry": 0.15, "isotope": "2H", "quadrupole_coupling_size_MHz": 0.247, "highest_NQR_line_MHz": 0.194}, "H7": {"Vzz_1e21_V_per_m2": 2.8, "asymmetry": 0.06, "isotope": "2H", "quadrupole_coupling_size_MHz": 0.194, "highest_NQR_line_MHz": 0.148}, "H8": {"Vzz_1e21_V_per_m2": 2.66, "asymmetry": 0.15, "isotope": "2H", "quadrupole_coupling_size_MHz": 0.184, "highest_NQR_line_MHz": 0.145}, "H9": {"Vzz_1e21_V_per_m2": 3.37, "asymmetry": 0.12, "isotope": "2H", "quadrupole_coupling_size_MHz": 0.233, "highest_NQR_line_MHz": 0.182}, "H10": {"Vzz_1e21_V_per_m2": 2.86, "asymmetry": 0.07, "isotope": "2H", "quadrupole_coupling_size_MHz": 0.198, "highest_NQR_line_MHz": 0.152}, "H11": {"Vzz_1e21_V_per_m2": 2.82, "asymmetry": 0.08, "isotope": "2H", "quadrupole_coupling_size_MHz": 0.195, "highest_NQR_line_MHz": 0.15}, "H12": {"Vzz_1e21_V_per_m2": 2.66, "asymmetry": 0.04, "isotope": "2H", "quadrupole_coupling_size_MHz": 0.184, "highest_NQR_line_MHz": 0.14}, "H13": {"Vzz_1e21_V_per_m2": 2.81, "asymmetry": 0.08, "isotope": "2H", "quadrupole_coupling_size_MHz": 0.194, "highest_NQR_line_MHz": 0.15}, "H14": {"Vzz_1e21_V_per_m2": 2.89, "asymmetry": 0.09, "isotope": "2H", "quadrupole_coupling_size_MHz": 0.2, "highest_NQR_line_MHz": 0.154}, "H15": {"Vzz_1e21_V_per_m2": 3.44, "asymmetry": 0.11, "isotope": "2H", "quadrupole_coupling_size_MHz": 0.238, "highest_NQR_line_MHz": 0.185}, "H16": {"Vzz_1e21_V_per_m2": 2.82, "asymmetry": 0.06, "isotope": "2H", "quadrupole_coupling_size_MHz": 0.195, "highest_NQR_line_MHz": 0.149}, "Mn": {"Vzz_1e21_V_per_m2": -2.22, "asymmetry": 0.79, "isotope": "55Mn", "quadrupole_coupling_size_MHz": 17.7, "highest_NQR_line_MHz": 4.84}, "C1": {"Vzz_1e21_V_per_m2": -2.93, "asymmetry": 0.33}, "C2": {"Vzz_1e21_V_per_m2": 2.8, "asymmetry": 0.16}, "C3": {"Vzz_1e21_V_per_m2": 2.54, "asymmetry": 0.34}, "C4": {"Vzz_1e21_V_per_m2": 2.35, "asymmetry": 0.17}, "C5": {"Vzz_1e21_V_per_m2": 2.26, "asymmetry": 0.25}, "C6": {"Vzz_1e21_V_per_m2": 2.01, "asymmetry": 0.33}, "C7": {"Vzz_1e21_V_per_m2": -0.98, "asymmetry": 0.59}, "C8": {"Vzz_1e21_V_per_m2": 2.85, "asymmetry": 0.09}, "C9": {"Vzz_1e21_V_per_m2": 2.66, "asymmetry": 0.22}, "C10": {"Vzz_1e21_V_per_m2": -2.87, "asymmetry": 0.46}, "C11": {"Vzz_1e21_V_per_m2": 2.85, "asymmetry": 0.11}, "C12": {"Vzz_1e21_V_per_m2": 2.35, "asymmetry": 0.44}, "C13": {"Vzz_1e21_V_per_m2": 2.09, "asymmetry": 0.3}, "O": {"Vzz_1e21_V_per_m2": -12.7, "asymmetry": 0.75, "isotope": "17O", "quadrupole_coupling_size_MHz": 7.89, "highest_NQR_line_MHz": 2.18}, "Cl": {"Vzz_1e21_V_per_m2": 3.16, "asymmetry": 0.89, "Vzz_axis": "at 68° to the line to its nearest atom, an H", "isotope": "35Cl", "quadrupole_coupling_size_MHz": 6.25, "highest_NQR_line_MHz": 3.51}}}, "ground_state": {"method": "r²SCAN+rVV10", "program": "dft", "energy_above_hull_meV_per_atom": 123, "magnetic_order": "ferromagnetic", "kind_of_order_is_decided_in_this_method": false}, "notes_on_the_results": {"notes": ["By Löwdin's projections, Cl's p orbital along the axis of Vzz holds 1.87 electrons, and the two across it 1.92 each on average. These counts move charge from anions to cations, so they compare only between sites with like neighbours, and to about 0.03 electron. In our tests an imbalance of under 0.2 electron followed the gradient poorly.", "Where the asymmetry is near 1, Vzz's sign and axis say little.", "The remaining notes are on the crystal's structure and ground state.", "Its volume ends 7% smaller than in the measured structure from which it began. The calculation leaves out thermal and zero-point expansion.", "The magnetic order is undecided, since the lowest states are too close to rank with confidence."]}, "run_times": {"this_property": ["r²SCAN+rVV10 single point with electric field gradients (67 atoms, 96 k-points, spin-polarised): 2.3 min on 16 vCPUs (AMD EPYC).", "r²SCAN+rVV10 single point (67 atoms, 96 k-points, spin-polarised): 2.1 min on 16 vCPUs (AMD EPYC).", "Together these used 71 vCPU-minutes."]}}